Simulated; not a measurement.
{"formula": "CaIrO3", "space_group": "Cmcm", "property": "vacancy", "of": {"defect": "O vacancy", "site": ["O", "8f", 0, 0.3745, 0.5506], "charge": 0}, "method": {"name": "r²SCAN supercell, relaxed in a fixed cell", "program": "dft", "known_error": "In 25 pure metals the vacancy's energy was 0.3 eV from the measured one on average and up to 1.1 eV off, and O's in twelve oxides 0.8 eV and up to 1.9; no alloy or metallic compound was checked, and of magnetic compounds only two oxides, whose O vacancies were 0.3 and 0.9 eV too high."}, "notes": ["It is in an antiferromagnetic supercell of 100 atoms that repeats every 9.3 Å.", "In the compound the chemical potential of O is at most its element's, and wherever it is lower, the vacancy costs less by as much.", "An element's sites are numbered in the order in which the structure lists them.", "The values leave out spin–orbit coupling.", "The remaining notes are on the crystal's structure and ground state.", "Without a U, r²SCAN can turn an insulating oxide or halide with moments into a metal.", "The magnetic orders were compared without spin–orbit coupling, which is strong on Ir, and can change which is lowest.", "r²SCAN can give a metal moments that are too large, or that the real one lacks, and can choose the wrong order."], "caution": "The crystal's structure or ground state is in some doubt; see the notes after the results.", "values": {"formation_energy_with_its_atom_put_in_its_element_eV": 3.53, "the_same_with_no_atom_moved_eV": 4.01, "element_as": "O₂ molecules", "change_of_net_moment_muB": 0.4}, "structure": {"cell": {"a": 3.17, "b": 9.777, "c": 7.288}, "sites": [["Ca", "4c", 0, 0.2483, 0.25], ["Ir", "4a", 0, 0, 0], ["O", "4c", 0, 0.9217, 0.25], ["O", "8f", 0, 0.3745, 0.5506]], "relaxed_in": "r²SCAN", "starting_structure": "a measured one from the Crystallography Open Database"}, "ground_state": {"method": "r²SCAN", "program": "dft", "energy_above_hull_meV_per_atom": 0, "magnetic_order": "antiferromagnetic", "kind_of_order_is_decided_in_this_method": false}, "notes_on_the_results": {"notes": ["Of the sites that DFT relaxed, the cheapest is O2.", "Relaxing moves the nearest atoms: 2 Ir by 0.10 Å inwards on average.", "A learned potential (PET-OMat) gave DFT its first guesses, and found no other low minimum by pushing the atoms around this vacancy. Also relaxed: another O2, 0.01 eV higher (its largest move is Ir's 0.13 Å); O1, 0.38 eV higher (its largest move is Ir's 0.34 Å and its shortest new contact is Ir–Ir at 2.98 Å); another O1, 0.41 eV higher (its largest move is Ir's 0.27 Å and its shortest new contact is Ir–Ir at 3.10 Å).", "The remaining notes are on the crystal's structure and ground state.", "Learned potentials relaxed some other structures of this formula and put them higher, and DFT didn't calculate them, so one may still be lower.", "The magnetic order is undecided, since the lowest states are too close to rank with confidence.", "Spin–orbit coupling takes the ground state's density of states at the Fermi level from 0.24 to 0.34 per eV per atom."]}, "run_times": {"this_property": ["The learned potential PET-OMat, relaxations of a supercell with a vacancy (99 atoms, 4 defect positions): 94 s on 16 vCPUs (Intel Xeon).", "r²SCAN relaxation in a fixed cell, 6 runs (18 k-points, spin-polarised): from 17 min (99 atoms, 5 steps) to 50 min (99 atoms, 8 steps) on 16 vCPUs, summing to 2.7 h.", "r²SCAN single point, 5 runs (spin-polarised): from 3.9 min (20 atoms, 720 k-points) to 6.3 min (99 atoms, 18 k-points) on 16 vCPUs (AMD EPYC), summing to 24 min.", "r²SCAN single point (20 atoms, 90 k-points, spin-polarised): 37 s on 4 vCPUs (AMD EPYC).", "r²SCAN single point, 2 runs (99 atoms, 144 k-points, spin-polarised): 20 to 37 min each on 32 vCPUs (AMD EPYC).", "Together these used 81 vCPU-hours.", "Its runs, timed or not, include those on the perfect crystal, but not any shared ones behind its element's energy."]}}